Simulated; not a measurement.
{"formula": "Ba4HfO6", "space_group": "R-3c", "property": "vacancy", "of": {"defect": "Ba vacancy", "site": ["Ba", "6a", 0, 0, 0.25], "charge": 0}, "method": {"name": "r²SCAN supercell, relaxed in a fixed cell", "program": "dft", "known_error": "In 25 pure metals the vacancy's energy was 0.3 eV from the measured one on average and up to 1.1 eV off, and five vacancies other than O's in compounds with a gap were 0.2 to 1.1 eV too low; no alloy or metallic compound was checked, and of magnetic compounds only two oxides, whose O vacancies were 0.3 and 0.9 eV too high."}, "notes": ["It is in a supercell of 66 atoms that repeats every 10.4 Å.", "In the compound the chemical potential of Ba is at most its element's, and wherever it is lower, the vacancy costs less by as much.", "Only the neutral defect was calculated, though in a crystal with a gap a charged one may cost less.", "An element's sites are numbered in the order in which the structure lists them.", "The values leave out spin–orbit coupling.", "The remaining notes are on the crystal's structure and ground state.", "The gap in r²SCAN is typically 20 to 30% too narrow, by our tests."], "caution": "Some of these results are doubtful; see the notes after them.", "values": {"formation_energy_with_its_atom_put_in_its_element_eV": 6.43, "the_same_with_no_atom_moved_eV": 7.83, "element_as": "bcc Ba (space group Im-3m)", "change_of_net_moment_muB": null}, "structure": {"cell": {"a": 10.391, "c": 12.909}, "sites": [["Ba", "6a", 0, 0, 0.25], ["Ba", "18e", 0.3612, 0, 0.25], ["Hf", "6b", 0, 0, 0], ["O", "36f", 0.0229, 0.1762, 0.4043]], "relaxed_in": "r²SCAN", "starting_structure": "a calculated one from the Alexandria database"}, "ground_state": {"method": "r²SCAN", "program": "dft", "energy_above_hull_meV_per_atom": 58, "magnetic_order": "none"}, "notes_on_the_results": {"notes": ["Of the sites that DFT relaxed, the cheapest is Ba1.", "Relaxing moves the nearest atoms: 6 O by 0.11 Å outwards.", "It has no moment. A state with 1.9 μB lies 0.09 eV lower in this cell. It was set aside, since it lies higher once each has its estimated correction for band filling. That estimate is rough for such a vacancy, so its moment is unsure. The crystal's gap in r²SCAN is 3.52 eV, and the vacancy leaves 2.0 holes in the valence band or near it. Electrons or holes crowd the band of so small a cell, and an estimate of that, 0.40 eV, has been taken off the energy. Even so, the vacancy's energy can lie 0.5 eV from a lone one's.", "Many real oxides, nitrides and halides trap a hole on one or two anions beside a cation's vacancy, and a functional without exact exchange tends to spread it. So such a vacancy's empty levels may lie much deeper in the gap, and nothing here shows that it is a shallow acceptor.", "A learned potential (PET-OMat) gave DFT its first guess, and found no other low minimum by pushing the atoms around this vacancy. A further starting structure for DFT, on one of the sites, had a new bond between two of the vacancy's anions. That gave no clearly lower form. Also relaxed: Ba1 from a starting structure with bonded anions, 0.30 eV higher, but 0.10 eV lower without our estimates for crowded bands (its largest move is O's 1.38 Å and its shortest new contact is O–O at 1.51 Å). A further site was relaxed only with that potential, which puts Ba2 higher, though it can misrank them."]}, "run_times": {"this_property": ["The learned potential PET-OMat, relaxations of a supercell with a vacancy (65 atoms, 2 defect positions): 27 s on 16 vCPUs (AMD EPYC).", "r²SCAN relaxation in a fixed cell, 4 runs (9 k-points): from 35 s (65 atoms, 6 steps) to 1.8 min (65 atoms, spin-polarised, 5 steps) on 16 vCPUs (Intel Xeon), summing to 4.2 min.", "r²SCAN single point, 6 runs (65 atoms): from 13 s to 1.8 min (both of those: 18 k-points) on 16 vCPUs, summing to 4.7 min.", "r²SCAN single point, 3 runs: from 13 s (22 atoms, 27 k-points) to 67 s (65 atoms, 9 k-points) on 4 vCPUs (Intel Xeon), summing to 1.7 min.", "Together these used 2.6 vCPU-hours.", "Its runs, timed or not, include those on the perfect crystal, but not any shared ones behind its element's energy."]}}